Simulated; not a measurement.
{"formula": "SnVF5", "space_group": "Immm", "property": "relaxed structure and formation energy", "method": {"name": "r²SCAN+U (U = 1 eV on V)", "program": "dft", "known_error": "On oxides and halides with a U in our tests, it missed measured formation enthalpies by 0.03 eV per atom and volumes by 1% on average. Its competing phases and elements may have used any of our builds. Put on one zero, their energies agreed within 0.13 meV per atom in nine of ten, but about one magnetic run in fifty ended in another state."}, "notes": ["A learned potential took the relaxation's first steps, and DFT finished it. No distortion of lower symmetry was looked for, except any that an order of spins or orbitals brings, so the crystal may be unstable against one.", "The values with spin–orbit coupling rest on a further run, with no atom moved and the spins started along c. All the others leave it out.", "The hull is built from a list of measured and predicted phases of these elements, in the same method. Most of those were relaxed by a learned potential and then loosely by DFT, which in a few left the potential's cell as it was.", "The energies of the metals with a U, and of O₂, F₂ and Cl₂, each have a shift that is fitted to measured formation enthalpies.", "In our tests on fluorides of Cr and Co, the method favoured the metal's higher valence by about 0.2 eV per metal atom, which bears on the energy above the hull.", "A label such as F1 counts that element's sites, in the structure's order.", "The formation energy is relative to grey Sn, V's fitted energy and F₂'s fitted energy.", "Our list of phases has no other structure of this formula, so none was compared.", "Its gap is called direct or indirect in the zone of the magnetic cell, which is twice as large as the crystal's primitive cell and folds its bands.", "In our tests on five chlorides and bromides, the gap in r²SCAN with a U was up to 1.5 eV too narrow. We have tested no fluoride, whose gap may be several eV too narrow.", "r²SCAN+U can choose the wrong magnetic order, or give one to a crystal that really has none."], "caution": "Some of these results are doubtful; see the notes after them.", "structure": {"cell": {"a": 4.002, "b": 6.743, "c": 8.415}, "sites": [["Sn", "2a", 0, 0, 0], ["V", "2c", 0.5, 0.5, 0], ["F", "2d", 0.5, 0, 0.5], ["F", "4h", 0, 0.2877, 0.5], ["F", "4i", 0, 0, 0.274]], "relaxed_in": "r²SCAN+U (U = 1 eV on V)", "before_relaxation": {"source": "a calculated one from the Alexandria database", "space_group": "Immm", "cell": {"a": 4.06, "b": 6.873, "c": 8.52}, "sites": [["Sn", "2a", 0, 0, 0], ["V", "2c", 0.5, 0.5, 0], ["F", "2d", 0.5, 0, 0.5], ["F", "4h", 0, 0.2882, 0.5], ["F", "4i", 0, 0, 0.2724]]}}, "values": {"formation_energy_eV_per_atom": -2.788, "energy_above_hull_meV_per_atom": 74, "band_gap_eV": 1.78, "gap_is_direct": false, "least_direct_gap_eV": 1.8, "density_g_per_cm3": 3.87, "volume_Å3_per_atom": 16.22, "magnetic_order": "antiferromagnetic", "kind_of_order_is_decided_in_this_method": true, "net_moment_μB_per_formula_unit": 0.0, "formation_energy_with_spin_orbit_eV_per_atom": -2.782, "band_gap_with_spin_orbit_eV": 1.78, "dimensions_of_bonding": 3, "is_polar": false, "nearest_neighbours_Å": {"V–F": 1.9, "Sn–F": 2.31}, "neighbours": {"Sn": "6 F (2 at 2.31 and 4 at 2.46 Å) [SnF₆ octahedron, angles 71 to 109°]", "V": "6 F (2 at 1.90, 2 at 1.94 and 2 at 2.00 Å) [VF₆ octahedron]", "F1": "2 V at 2.00 Å (180° apart)", "F2": "1 V at 1.94 Å and 2 Sn at 2.46 Å", "F3": "1 V at 1.90 Å and 1 Sn at 2.31 Å (V–F–Sn 180°)"}, "shortest_distances_of_other_pairs_Å": {"Sn–V": 3.92}, "lowest_mixture_of_other_formulas": [{"formula": "VF3", "space_group": "R-3c", "share_of_atoms": 0.571, "formation_energy_eV_per_atom": -3.193, "structure_is_from": "the Materials Project"}, {"formula": "SnF2", "space_group": "Pbcn", "share_of_atoms": 0.429, "formation_energy_eV_per_atom": -2.42, "structure_is_from": "our own calculations"}], "energy_above_that_mixture_meV_per_atom": 74}, "notes_on_the_results": {"notes": ["Through its 6 F, Sn shares edges with 2 Sn, and corners with 6 V. Through its 6 F, V shares corners with 6 Sn and 2 V (V–F–V 180°).", "The SnF₂ in the mixture lies 4 meV per atom below a measured form, which is in space group C2/c (COD 1523455).", "Occupations of the d shells' natural orbitals, out of 1 for each spin, with U = 1 eV on V: V, majority 0.99 × 2, 0.23, 0.16, 0.12 and minority 0.19, 0.15, 0.09, 0.07, 0.06.", "The electrons with a U may settle in several states, and this is the lowest that a search found in this cell."]}, "run_times": {"relaxation_and_ground_state": ["The learned potential PET-OMat, first guess at the structure, which DFT may not use (7 atoms): 11 s on 4 vCPUs (AMD EPYC).", "r²SCAN+U single point, 14 runs: from 6 s (7 atoms, 45 k-points, light settings) to 21 s (14 atoms, 40 k-points, spin-polarised, light settings) on 4 vCPUs (AMD EPYC), summing to 3.2 min.", "r²SCAN+U search for the lowest filling of the orbitals, 2 runs (spin-polarised, light settings): 19 s (14 atoms, 12 k-points) and 77 s (7 atoms, 32 k-points) on 4 vCPUs (AMD EPYC).", "r²SCAN+U relaxation (7 atoms, 96 k-points, spin-polarised, 9 steps): 33 s on 4 vCPUs (AMD EPYC).", "r²SCAN+U relaxation, 2 runs (spin-polarised): 23 s (7 atoms, 360 k-points, 2 steps) and 35 s (14 atoms, 180 k-points, 4 steps) on 16 vCPUs (AMD EPYC).", "r²SCAN+U single point with band energies, 2 runs (14 atoms, 180 k-points, spin-polarised): 15 s (bands at 46 k-points) and 18 s (bands at 107 k-points) on 16 vCPUs (AMD EPYC).", "r²SCAN+U single point with band energies (14 atoms, 32 k-points, bands at 12 k-points, spin-polarised): 12 s on 4 vCPUs (AMD EPYC).", "r²SCAN+U+SOC single point with band energies (14 atoms, 32 k-points, bands at 12 k-points): 13 s on 16 vCPUs (AMD EPYC).", "Together these used 51 vCPU-minutes."]}}